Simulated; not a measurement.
{"formula": "Ga2O3", "space_group": "Pbcn", "property": "point defect", "of": {"defect": "interstitial Li"}, "method": {"name": "HSE06 supercell at one k-point, with the atoms held where r²SCAN left them after a search in PBEsol, and corrected for its size", "program": "VASP 6.6.1, with our DFT code for the band gap and the permittivities, and pydefect 0.10.1 for the correction"}, "notes": ["Charges from +1 to −1 were calculated, in a supercell of 80 atoms whose images lie 10.0 Å apart. There, at one mean-value k-point, away from Γ, VASP relaxed eight defect structures with PBEsol, and then, with r²SCAN, the best at each charge that the defect held. A relaxation stops, often at its first step in the second functional, once it is predicted to gain under 4 meV more in the first or 8 meV in the second, and that gain is counted. One that runs out of steps may have up to 50 meV left. The size correction (after Kumagai and Oba) uses a static permittivity of 13.2 to 19.3 by axis.", "Only its likeliest places were calculated, so a lower one may have been missed. Only the nearest neighbours are listed, so longer bonds may be left out.", "The remaining notes are on the crystal's structure and ground state.", "The gap in r²SCAN is typically 20 to 30% too narrow, by our tests."], "caution": "Some of these results are doubtful; see the notes after them.", "values": {"host_band_gap_eV": 4.3, "stable_charges": [1, 0], "transition_levels": [{"charges": "+1/0", "above_valence_band_eV": 4.28, "below_conduction_band_eV": 0.01, "kind": "shallow donor"}]}, "structure": {"cell": {"a": 7.351, "b": 4.996, "c": 5.11}, "sites": [["Ga", "8d", 0.1138, 0.2473, 0.0286], ["O", "4c", 0, 0.9525, 0.25], ["O", "8d", 0.1538, 0.3925, 0.3971]], "relaxed_in": "r²SCAN", "starting_structure": "a calculated one from the Materials Cloud three-dimensional crystals database, as copied in the data set Massive Atomic Diversity"}, "ground_state": {"method": "r²SCAN", "program": "our DFT code", "energy_above_hull_meV_per_atom": 77, "magnetic_order": "none"}, "notes_on_the_results": {"notes": ["VASP then ran HSE06 on two of the defect's structures and on the perfect cell, with the atoms held. Those are the states that were stable in r²SCAN or might become so, and the hybrid hasn't tested any other charge. The valence-band top is the perfect cell's highest level, moved by r²SCAN's step from its k-point to the true top, and the gap of 4.3 eV is HSE06's by our DFT code.", "As the Fermi level rises through the gap, the defect's charge goes from +1 to 0. (+1/0) is shallow: no deeper state of its electron was found, and a hydrogen-like model with a calculated band mass of 0.24 free-electron masses binds it by roughly 0.013 eV. No negative state was found to be stable in the gap.", "Counting from the valence-band top, the study from r²SCAN's energies, in the same gap, has (+1/0) shallow, about 0.013 eV from the conduction-band bottom by a hydrogen-like model.", "At a charge of +1, it has 4 O at 1.73 to 1.83 Å.", "In HSE06 some of the charge is in a band at a charge of 0, so that state is left out.", "These further numbers aren't settled. A state at a charge of 0 isn't counted, since some of the charge is in a band. If it is counted, then by HSE06's own states, at +1 and 0, (+1/0) lies 0.79 eV inside the conduction band. The energy of so spread an electron depends on the cell. At its one k-point, the perfect crystal's lowest empty level lies 1.10 eV above the conduction-band bottom, and the electron gains up to 0.17 eV by exchange with itself.", "A shallow level's depth isn't the hybrid's own, since the model takes its mass and permittivity from the study in r²SCAN. HSE06 often makes so wide a gap too narrow, by a few tenths of an eV or, in the widest, by over 2 eV, so levels may lie further from one edge or both than is given, and one just inside the true gap may be missed.", "The remaining notes are on the crystal's structure and ground state.", "The crystal lies 77 meV per atom above another structure of this formula, a measured one (COD 2004987) in space group C2/m."], "on_the_method": {"known_error": "This sort of defect wasn't checked systematically, but donors' levels deeper than 0.1 eV were 0.3 eV from measured ones on average, and anion vacancies' 0.5 eV."}}, "run_times": {"this_property": ["Our DFT code, r²SCAN single point (20 atoms, 75 k-points): 8 s on 4 vCPUs (AMD EPYC).", "Our DFT code, HSE06 single point with band energies (20 atoms, 36 k-points, bands at 4 k-points): 67 s on 16 vCPUs (AMD EPYC).", "Our DFT code, r²SCAN single point with band energies (20 atoms, 96 k-points, bands at 4 k-points): 11 s on 4 vCPUs (AMD EPYC).", "Our DFT code, r²SCAN DFPT Γ-point phonons, permittivity and Born charges with their ground state (20 atoms, 75 k-points, further k-points of its own for the field's response): 37 s on 16 vCPUs (AMD EPYC).", "pydefect, finite-size charge corrections, 9 runs: 2 to 3 s each on 4 vCPUs (AMD EPYC), summing to 19 s.", "Its runs, timed or not, include those on the perfect crystal, and the semilocal search for the defect's structures."]}}